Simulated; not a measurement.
{"series": "Scattering at the faces of Mo (bcc), with a thin quenched layer of TaN", "what_changes": "the face", "about": "These values are gathered from the members' own records, and the series may have further members that aren't given here. A pair of members is compared in the methods that have both. The methods disagree on it if two put it in opposite orders, each by more than any stated margin, and it's otherwise too close to tell if one is within that margin. Signs are counted likewise. A percentage is null where the mean size is within the margin. Agreement between methods doesn't show that they're right.", "quantities": [{"quantity": "drift_lost", "methods_and_checks": ["Plane-wave PAW DFT in the DFT code gave the probabilities with which the face reflects each Bloch state at the Fermi level of a half-infinite crystal into each other one. Boltzmann's equation then gave what that costs a current along the face, with the crystal's own band velocities and one mean free path for all states. Nothing is fitted. Structures were relaxed in r²SCAN (with rVV10 under a sheet), in cells about 1 nm wide, but for steps and ordered layers. A learned potential first relaxed any defects and roughness, and annealed or melted any cover that was laid at random, which may have ordered. All methods share those structures. Faces and their endings were chosen by their geometry, and not by their energies. drift_lost is 0 for a face that keeps every electron's velocity along it, and 1 for a diffuse one, and it passes 1 where electrons are turned back. One minus it is the specularity that gives a thick film the same resistivity under Fuchs' boundary condition on this crystal's own Fermi surface. That isn't the one that the free-electron formula would fit, nor the share that keeps its wavevector. The added resistivity times the thickness is for one such face on a film that is much thicker than the mean free path, and doesn't depend on that path. Both are means over the current's directions in the face, unless one is named. A point defect's cross-section is the rise in drift_lost over the flat bare face's, times the area for each defect. The atoms are frozen. Left out are roughness on scales beyond the cell, any conduction by surface states or by a covering layer itself, collisions while an electron lingers at the face, and a thin film's own quantised bands. This method missed its lab check. The main method differed from 14 measured rises in resistivity of thin single-crystal films, of 6 elemental metals, by a factor of 1.8 on average (all too low), with a guessed roughness or cover and the other face diffuse. In the one magnet it was over fourfold too low. It differed from 12 measured effects of covering or roughening a face by a factor of 2.0 on average, and on differences between one metal's covers did hardly better than predicting none. Nearly all of those measurements are from one laboratory. No compound has a firm check. Earlier calculations of scattering at faces missed too. For adsorbates in eight small cells, a cutoff of 570 eV, a thicker slab and a denser self-consistent mesh each moved drift_lost by at most 1.5%, four times the summed k-points by at most 3% (but one bare face's by 7%), and a deeper and finer relaxation by at most 6%. Cells 1.5 times as wide moved it by at most 3% for four rough faces and by +13% for an oxidised one, and raised four lone adsorbates' cross-sections by 0 to 23%. A smearing of 0.2 eV can itself change a face's reflections. Quantum wave packets, in tight-binding models fitted to DFT, were run on wide unrelaxed films 4 to 10 nm thick, with a lifetime of 15 fs. Their rise over the bulk's resistivity was the following multiple of this model's for the same finite film: 1.07 to 1.4 for rough Cu(111) and Cu(100), 1.4 to 1.6 for rough Rh(111), 1.6 to 2.4 for rough Mo(100), 0.8 to 0.9 for flat Cu(111), 1.2 to 1.3 for flat Rh(111), and 1.6 to 1.9 for flat Mo(100). On flat Cu(100) they gave a rise of 2 to 4%, where this model gives under 0.5%."], "members": [{"member": "Mo(110)", "note": "Its two samples' drift_lost differs by 0.07.", "r²SCAN": 0.745, "PBEsol": 0.764, "LAK": 0.738}, {"member": "Mo(100)", "note": "In this cell the flat bare face is reconstructed, with its outermost atoms 0.25 Å rms off the crystal's period. It may differ in another cell or when warm. Sample 1 of the layer is at least partly crystalline: in its most ordered slice of 16 heavy atoms, the strongest Bragg peak off the normal is 0.96 of the way from that of random places to a lattice's. Sample 2 of the layer is at least partly crystalline: in its most ordered slice of 16 heavy atoms, the strongest Bragg peak off the normal is 0.94 of the way from that of random places to a lattice's.", "r²SCAN": 0.695, "PBEsol": 0.702, "LAK": 0.706}, {"member": "Mo(211)", "r²SCAN": 0.763, "PBEsol": 0.782, "LAK": 0.763}], "agreement": {"margin": 0.02, "all methods": {"on_each_member's_sign": {"agree": 3, "disagree": 0}, "on_each_pair's_order": {"agree": 2, "disagree": 0, "too_close_to_tell": 1}}, "PBEsol against r²SCAN": {"on_each_member's_sign": {"agree": 3, "disagree": 0}, "on_each_pair's_order": {"agree": 2, "disagree": 0, "too_close_to_tell": 1}, "mean_difference": 0.015, "mean_absolute_difference_as_percent_of_the_mean_size": 2.0, "mean_absolute_difference_in_changes_between_members_as_percent_of_their_mean_size": 17.6}, "LAK against r²SCAN": {"on_each_member's_sign": {"agree": 3, "disagree": 0}, "on_each_pair's_order": {"agree": 2, "disagree": 0, "too_close_to_tell": 1}, "mean_difference": 0.00133, "mean_absolute_difference_as_percent_of_the_mean_size": 0.8, "mean_absolute_difference_in_changes_between_members_as_percent_of_their_mean_size": 26.5}}}, {"quantity": "one face's added resistivity times the film's thickness, in µΩ cm nm", "methods_and_checks": ["Plane-wave PAW DFT in the DFT code gave the probabilities with which the face reflects each Bloch state at the Fermi level of a half-infinite crystal into each other one. Boltzmann's equation then gave what that costs a current along the face, with the crystal's own band velocities and one mean free path for all states. Nothing is fitted. Structures were relaxed in r²SCAN (with rVV10 under a sheet), in cells about 1 nm wide, but for steps and ordered layers. A learned potential first relaxed any defects and roughness, and annealed or melted any cover that was laid at random, which may have ordered. All methods share those structures. Faces and their endings were chosen by their geometry, and not by their energies. drift_lost is 0 for a face that keeps every electron's velocity along it, and 1 for a diffuse one, and it passes 1 where electrons are turned back. One minus it is the specularity that gives a thick film the same resistivity under Fuchs' boundary condition on this crystal's own Fermi surface. That isn't the one that the free-electron formula would fit, nor the share that keeps its wavevector. The added resistivity times the thickness is for one such face on a film that is much thicker than the mean free path, and doesn't depend on that path. Both are means over the current's directions in the face, unless one is named. A point defect's cross-section is the rise in drift_lost over the flat bare face's, times the area for each defect. The atoms are frozen. Left out are roughness on scales beyond the cell, any conduction by surface states or by a covering layer itself, collisions while an electron lingers at the face, and a thin film's own quantised bands. This method missed its lab check. The main method differed from 14 measured rises in resistivity of thin single-crystal films, of 6 elemental metals, by a factor of 1.8 on average (all too low), with a guessed roughness or cover and the other face diffuse. In the one magnet it was over fourfold too low. It differed from 12 measured effects of covering or roughening a face by a factor of 2.0 on average, and on differences between one metal's covers did hardly better than predicting none. Nearly all of those measurements are from one laboratory. No compound has a firm check. Earlier calculations of scattering at faces missed too. For adsorbates in eight small cells, a cutoff of 570 eV, a thicker slab and a denser self-consistent mesh each moved drift_lost by at most 1.5%, four times the summed k-points by at most 3% (but one bare face's by 7%), and a deeper and finer relaxation by at most 6%. Cells 1.5 times as wide moved it by at most 3% for four rough faces and by +13% for an oxidised one, and raised four lone adsorbates' cross-sections by 0 to 23%. A smearing of 0.2 eV can itself change a face's reflections. Quantum wave packets, in tight-binding models fitted to DFT, were run on wide unrelaxed films 4 to 10 nm thick, with a lifetime of 15 fs. Their rise over the bulk's resistivity was the following multiple of this model's for the same finite film: 1.07 to 1.4 for rough Cu(111) and Cu(100), 1.4 to 1.6 for rough Rh(111), 1.6 to 2.4 for rough Mo(100), 0.8 to 0.9 for flat Cu(111), 1.2 to 1.3 for flat Rh(111), and 1.6 to 1.9 for flat Mo(100). On flat Cu(100) they gave a rise of 2 to 4%, where this model gives under 0.5%."], "members": [{"member": "Mo(110)", "note": "Its two samples' drift_lost differs by 0.07.", "r²SCAN": 7.85, "PBEsol": 7.83, "LAK": 8.03}, {"member": "Mo(100)", "note": "In this cell the flat bare face is reconstructed, with its outermost atoms 0.25 Å rms off the crystal's period. It may differ in another cell or when warm. Sample 1 of the layer is at least partly crystalline: in its most ordered slice of 16 heavy atoms, the strongest Bragg peak off the normal is 0.96 of the way from that of random places to a lattice's. Sample 2 of the layer is at least partly crystalline: in its most ordered slice of 16 heavy atoms, the strongest Bragg peak off the normal is 0.94 of the way from that of random places to a lattice's.", "r²SCAN": 8.9, "PBEsol": 8.6, "LAK": 9.49}, {"member": "Mo(211)", "r²SCAN": 8.75, "PBEsol": 8.71, "LAK": 9.05}], "agreement": {"margin": 0.3, "all methods": {"on_each_member's_sign": {"agree": 3, "disagree": 0}, "on_each_pair's_order": {"agree": 2, "disagree": 0, "too_close_to_tell": 1}}, "PBEsol against r²SCAN": {"on_each_member's_sign": {"agree": 3, "disagree": 0}, "on_each_pair's_order": {"agree": 2, "disagree": 0, "too_close_to_tell": 1}, "mean_difference": -0.12, "mean_absolute_difference_as_percent_of_the_mean_size": 1.4, "mean_absolute_difference_in_changes_between_members_as_percent_of_their_mean_size": 26.7}, "LAK against r²SCAN": {"on_each_member's_sign": {"agree": 3, "disagree": 0}, "on_each_pair's_order": {"agree": 2, "disagree": 0, "too_close_to_tell": 1}, "mean_difference": 0.357, "mean_absolute_difference_as_percent_of_the_mean_size": 4.2, "mean_absolute_difference_in_changes_between_members_as_percent_of_their_mean_size": 39.0}}}]}